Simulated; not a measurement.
{"formula": "RhGa3", "space_group": "P4_2/mnm", "property": "relaxed structure and ground state", "method": {"name": "vdW-DF2", "program": "VASP 6.6.1", "in_general": "The crystal is relaxed with density functional theory in VASP, a plane-wave PAW code, using vdW-DF2, a nonlocal van der Waals functional, with spin. DFT starts from a learned potential's guess (PET-MAD or PET-OMat) where that lies near the starting structure, and from the starting structure too where the guess goes far. A few collinear magnetic orders are tried wherever a moment survives, and the relaxation keeps the starting symmetry unless such an order lowers it. All this is at 0 K, for perfectly ordered crystals, without zero-point energy, spin–orbit coupling or a Hubbard U. VASP gives the energies, forces and stresses, and our own optimiser moves the atoms and the cell, with the stress corrected for the finite cutoff."}, "structure": {"cell": {"a": 6.791, "c": 7.11}, "sites": [["Rh", "4f", 0.1698, 0.1698, 0], ["Ga", "4c", 0, 0.5, 0], ["Ga", "8j", 0.3573, 0.3573, 0.2576]], "relaxed_in": "vdW-DF2", "starting_structure": "a calculated one from the Materials Project", "before_relaxation": {"space_group": "P4_2/mnm", "cell": {"a": 6.484, "c": 6.594}, "sites": [["Rh", "4f", 0.1601, 0.1601, 0], ["Ga", "4c", 0, 0.5, 0], ["Ga", "8j", 0.3571, 0.3571, 0.2493]]}}, "values": {"volume_Å3_per_atom": 20.49, "density_g_per_cm3": 6.32, "formation_energy_eV_per_atom": -0.296, "band_gap_eV": 0.0, "magnetic_order": "none"}, "notes_on_the_results": {"notes": ["Relaxed RhGa₃: space group P4_2/mnm, 16 atoms in the primitive cell, 20.49 Å³ per atom, 6.32 g/cm³", "Neighbours: Rh has 8 Ga (2 at 2.52, 2 at 2.57 and 4 at 2.74 Å). Ga1 has 2 Rh at 2.52 Å (180° apart) and 8 Ga (4 at 3.13 and 4 at 3.19 Å). Ga2 has 3 Rh (1 at 2.57 and 2 at 2.74 Å) and 5 Ga (1 at 2.74, 2 at 3.13 and 2 at 3.19 Å). The shortest Rh–Rh distance is 3.26 Å.", "Formation energy: −0.296 eV per atom, from fcc Rh (space group Fm-3m) and α-Ga (space group Cmce).", "Magnetism: no moments survive from a start with parallel spins.", "Band gap (vdW-DF2): none, so it is a metal. The density of states at the Fermi level, averaged over about 0.1 eV, is 0.41 per eV per atom."]}, "run_times": {"this_calculation": ["VASP, vdW-DF2 single point, 2 runs (16 atoms): 62 s (3×3×3 k-mesh, spin-polarised, light settings) and 88 s (128 k-points) on 32 vCPUs.", "The learned potential PET-OMat, finite-difference Hessian to precondition DFT's relaxation (16 atoms): 13 s on 4 vCPUs (Intel Xeon).", "VASP, vdW-DF2 relaxation (16 atoms, 5×5×5 k-mesh, 6 steps): 9.1 min on 32 vCPUs (Intel Xeon).", "VASP, vdW-DF2 single point with band energies (16 atoms, 128 k-points, bands at 58 k-points): 7.4 min on 32 vCPUs (AMD EPYC).", "Together these used 10 vCPU-hours."]}}